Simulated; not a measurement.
{"formula": "Mg3Ag2Au", "space_group": "P-3m1", "property": "electric field gradients and quadrupole couplings", "method": {"name": "r²SCAN", "program": "dft", "known_error": "In our tests on 74 crystals, 83 quadrupole couplings of various elements lay typically 10% from the measured ones, and within 25% four times in five, though small ones can be far off."}, "notes": ["Spin–orbit coupling is left out, which can move the gradients at and beside Au. In our tests it moved some heavy elements' by next to nothing, and Bi's in Bi₂Se₃ by over half."], "caution": "Some of these results are doubtful; see the notes after them.", "structure": {"cell": {"a": 4.652, "c": 11.381}, "sites": [["Mg", "2c", 0, 0, 0.2472], ["Mg", "2d", "1/3", "2/3", 0.0847], ["Mg", "2d", "1/3", "2/3", 0.5877], ["Ag", "1a", 0, 0, 0], ["Ag", "1b", 0, 0, 0.5], ["Ag", "2d", "1/3", "2/3", 0.3382], ["Au", "2d", "1/3", "2/3", 0.8362]], "relaxed_in": "r²SCAN", "starting_structure": "a calculated one from the Alexandria database"}, "values": {"sites": null}, "ground_state": {"method": "r²SCAN", "program": "dft", "energy_above_hull_meV_per_atom": 0, "magnetic_order": "none"}, "notes_on_the_results": {"notes": ["The gradients are for atoms at rest. Vzz is the tensor's principal value of largest size, in 10²¹ V/m², and η its asymmetry. C_Q is the size of eQVzz/h, for ¹⁹⁷Au, which has spin 3/2 and Q = +547 mb (Stone, IAEA, INDC(NDS)-0833, 2021). A site's number counts its element's sites in the structure's order. None is given as a value, since a gradient at Au didn't settle.", "The gradient at Au didn't settle, since its Vzz of about +0.55 changes by 0.64 on a coarser mesh of k-points.", "Vzz at other sites: Mg1 +0.03, Mg2 +0.08, Mg3 −0.13, Ag1 −0.10, Ag2 −0.27, Ag3 +0.16. Vzz at Ag is unsure, since it changes much with the k-points.", "At another element's site that isn't called unsure, a coarser mesh of k-points may change the gradient by up to a quarter, or by 0.04 × 10²¹ V/m² where it is small."]}, "run_times": {"this_property": ["r²SCAN single point with electric field gradients (12 atoms, 1,125 k-points, 800 eV cutoff): 30 s on 16 vCPUs (AMD EPYC).", "r²SCAN single point with electric field gradients (12 atoms, 540 k-points, 800 eV cutoff): 76 s on 4 vCPUs (AMD EPYC).", "Together these used 13 vCPU-minutes."]}}